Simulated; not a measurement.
{"formula": "Ag2CuInS4", "space_group": "I-4", "property": "lattice thermal conductivity", "of": {"temperature_K": 600}, "method": {"name": "the phonons' Boltzmann equation with three-phonon, four-phonon and isotope scattering but none by electrons, and wave-like tunnelling between branches, on forces from r²SCAN", "program": "The DFT code, phono3py 4.13 and FourPhonon 1.3, with our own scripts for the force constants", "known_error": "In our tests near 300 K, some in PBEsol, crystals that were too anharmonic for this method or had imaginary modes came out at 0.3 to 4 times the measured value."}, "notes": ["Ag and Cu are ordered here on sites with like surroundings, over which a real sample may mix them at random. The conductivity is the ordered model's. Scattering by disorder is left out, so the disordered alloy's may be several times lower, above all where it mixes unlike masses.", "In r²SCAN the crystal has no gap, or one of under 0.1 eV. Heat that electrons carry, which is most of a good metal's, is left out, and so is their scattering of phonons. In our test, InAs, InSb and black phosphorus, whose calculated gaps are under 0.1 eV, came within 13% of their measured conductivities. Cu, TiC and θ-TaN came within 15% of the lattice's part in published calculations that have that scattering, but W was 4 times as high. Al was about 2 to 3.5 times as high as published even without it. TiN, HfN, TaC and NbC, which were checked for their high values, were 4 to 9 times as high as published lattice parts.", "An element's sites are numbered in the order in which the structure lists them.", "The supercells' electrons are smeared by 0.2 eV, which weakens any anomaly that comes from the Fermi surface.", "Wavevectors q are in the reciprocal axes of the conventional cell."], "caution": "Some of these results are doubtful; see the notes after them.", "values": {"conductivity_W_per_m_K": null}, "structure": {"cell": {"a": 5.711, "c": 10.783}, "sites": [["Ag", "2a", 0, 0, 0], ["Ag", "2c", 0, 0.5, 0.25], ["Cu", "2b", 0, 0, 0.5], ["In", "2d", 0, 0.5, 0.75], ["S", "8g", 0.2314, 0.2324, 0.6163]], "relaxed_in": "r²SCAN", "starting_structure": "a calculated one from the Alexandria database"}, "ground_state": {"method": "r²SCAN", "program": "dft", "energy_above_hull_meV_per_atom": 78, "magnetic_order": "none"}, "notes_on_the_results": {"notes": ["The conductivity isn't settled, since in displacements as large as thermal motion's at 600 K the cubic forces are 37.6% of the harmonic ones, and we trust force constants of the lattice at rest only up to 30%. Its phonons' widths are on average 5.9% of their frequencies. The fitted force constants give no imaginary phonon.", "The solution itself came to 1.23 W/(m K), as a mean over directions. That and the figures below may be far off, and count as no values. In our tests, crystals that were too anharmonic mostly came out at 0.4 to 0.9 times their measured conductivities, but CuI at 4 times. The force constants were fitted to the forces in 178 randomly displaced supercells, without the long-range forces of Born charges, which need a gap.", "By direction, the solution came to 1.25 W/(m K) in the plane of a and b, and 1.17 along c.", "The heat capacity is 1.85 MJ/(m³ K). In displacements as large as classical thermal motion's, the cubic forces are 38% of the harmonic ones. The strongest bonds set that figure, which says little of a loosely held atom. Over all the modes, most of which carry little heat, the phonons' widths are on average 5.9% of their frequencies, and would be 3.2% without four-phonon scattering. Four-phonon collisions make 37% of the scattering of those that carry the heat.", "Half of the heat is carried by phonons below 28 cm⁻¹, and nine tenths below 66, in a spectrum that reaches 312 and whose widest gap runs from 148 to 215. Half is carried by free paths of over 25 nm, in modes that hold 0.60% of the heat capacity. Half is carried by phonons that are faster than 1.8 km/s, and half by those that live longer than 12 ps. These medians follow whichever modes still carry the heat, so more scattering can raise them.", "By frequency, 25% of the heat is carried below 20 cm⁻¹, and from there, in steps of 10 cm⁻¹, the shares are 29, 21, 8, 4, 3, 2, 1 and 2%, with 3% above 100. By branch, counted from the lowest at each wavevector, the first 6 carry 29, 34, 21, 2, 4 and 1%, and the other 18 together 10%.", "These are the 8 modes with the largest shares of the heat on this mesh of 1,210 wavevectors, each with its number of equivalent wavevectors, its frequency, speed and lifetime, and their joint share: branch 3 at q = (1/11, 0, 0), ×4, 21 cm⁻¹, 4.0 km/s, 29 ps, 5.7%; branch 2 at q = (1/11, 0, 0), ×4, 12 cm⁻¹, 2.1 km/s, 96 ps, 5.3%; branch 3 at q = (1/11, 0, 1/5), ×8, 33 cm⁻¹, 3.8 km/s, 11 ps, 3.9%; branch 3 at q = (1/11, 1/11, 0), ×4, 33 cm⁻¹, 4.2 km/s, 18 ps, 3.3%; branch 2 at q = (1/11, 0, 1/5), ×8, 16 cm⁻¹, 2.0 km/s, 36 ps, 3.3%; branch 3 at q = (0, 0, 1/5), ×2, 23 cm⁻¹, 3.7 km/s, 30 ps, 3.0%; branch 1 at q = (1/11, 0, 0), ×4, 10 cm⁻¹, 1.9 km/s, 56 ps, 2.6%; branch 1 at q = (1/11, 1/11, 1/5), ×8, 14 cm⁻¹, 1.5 km/s, 35 ps, 1.6%. The modes nearest Γ also stand for the longer waves that the mesh misses, so their shares, and those of the lowest frequencies, depend on the mesh. The four-phonon rates are sampled at random, so the lifetime and share of a mode that is scattered mostly that way can be far off.", "It would be 63% higher without four-phonon scattering, the same with one isotope of each element, and 1% lower by relaxation times, which treat every collision as resisting the flow. Tunnelling between modes gives 11% of it, or 0.14 W/(m K), which is left out of the shares of the heat above. Our own correction for the longest sound waves, which phono3py's mesh samples poorly, gives 13% of the conductivity. In grains of 100 nm, whose walls scatter every phonon, it is 0.93 W/(m K), or 76% as much. That includes 0.14 W/(m K) of tunnelling, which was calculated again with the walls' scattering added to the modes' widths. Of the heat in those grains, tunnelling aside, half is carried below 32 cm⁻¹ and nine tenths below 75, and the lowest three branches carry 78%. With tunnelling, the conductivity within such a grain is 0.93 W/(m K) along a, 0.93 along b and 0.91 along c. Tunnelling isn't calculated again for the mean values without four-phonon scattering and with one isotope of each element, but is held at 0.14 W/(m K).", "By the fitted force constants, the lowest optical mode at Γ is 52 cm⁻¹, moving the atoms mostly perpendicular to c, with 77% of its kinetic energy on Ag (39% on Ag2 and 39% on Ag1) and 14% on S; and the lowest mode of the waves that double the cell, at q = (1/2, 0, 1/2), is 33 cm⁻¹, with 46% of its kinetic energy on Ag (40% on Ag1), 26% on In and 18% on S. Under 40 cm⁻¹ the fit can be off by tens of cm⁻¹, and can hide a weak instability. A mode can be low because its atoms are heavy, so these shares needn't show which atom is held most loosely.", "At 600 K its phonons are strongly damped. Heat then also shifts their frequencies, which is left out, and can change the value by a third or more.", "A separate calculation of its harmonic spectrum, by frozen waves, found no imaginary mode at its own wavevectors."]}, "run_times": {"this_property": ["Drawing of randomly displaced supercells: 2 s on 4 vCPUs (AMD EPYC).", "r²SCAN single point, 182 runs: from 8 s (24 atoms, 36 k-points) to 58 s (40 atoms, 32 k-points) on 16 vCPUs, summing to 75 min.", "phono3py and FourPhonon, phonon Boltzmann transport with three-phonon scattering and randomly sampled four-phonon processes, after a fit of force constants to given forces (8 atoms, 1,210 three-phonon q-points): 2.4 min on 16 vCPUs (AMD EPYC).", "Together these used 21 vCPU-hours."]}}